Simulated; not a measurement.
{"subject": "Diffusion of Li along the coincidence interface of Ir(111) with O-terminated α-quartz SiO2(0001)", "series": ["Solutes and the host's own atoms diffusing along the coincidence interface of Ir(111) with O-terminated α-quartz SiO2(0001), in which the moving element changes", "Diffusion of Li along interfaces of Ir (fcc), in which the liner or cap changes"], "method": "Plane-wave PAW r²SCAN, at a cutoff of 570 eV, with no spin–orbit coupling, zero-point energy, tunnelling or entropy. The periodic cell has 146 sites and one defect, 9.8 Å from its images. Its size is fixed, as are the atoms at its second interface, 12.7 Å away through the Ir and 11.2 Å on the other side. The perfect crystal's cell has 108 sites, and meshes that are about as dense. A learned potential proposed the defect's forms and the hops between them, some of several atoms at once, from 4.5 Å into the Ir, where heights are negative, to 1.0 Å beyond the interface. The guest wasn't tried on the sites of the SiO2 or inside that, where it may lie lower. An optimiser of ours then relaxed on r²SCAN's forces the forms that might be lowest, and the forms and saddles of the lowest routes, aiming at 0.03 eV/Å, on 6 k-points and with a Gaussian smearing of 0.25 eV. Those runs had no spin. It passed by those of the host's hops that the potential, corrected by the case's DFT results, put about 0.3 eV or more under their route's top. For some lesser hop it found only a path that stays under the route's top, and no saddle. Hops in which atoms pass from site to site in a ring round the cell were left out. Each relaxed hop was traced from end to end, in steps that move no atom by more than about 1 Å, so a short one may have no points but its ends and its top. No frequencies were calculated. Each energy is a single point on 31 k-points, with a search for lower electronic states, extrapolated from a smearing of 0.15 eV. There the program solves a few k-points and interpolates to the rest, and the search's trials take a coarser mesh. The other methods are such single points on r²SCAN's deciding structures, on 31 k-points, scaled to their own volume of Ir: PBEsol (510 eV, lengths × 0.9959) and RPBE (510 eV, lengths × 1.011). Lengths, charges and moments are r²SCAN's. A route is a chain of hops that carries Li on without end, at least partly along the named direction, and its migration barrier is its highest point over that defect's lowest form. A guest and its vacancy or extra atom travel together, within about half the cell's width, so routes on which they part are left out. Each activation energy counts from the lowest state in its own cell, so where the interface binds the mover it can have a higher one than the crystal and still carry more. An activation energy adds the cost of forming that defect from the lowest state of Li in the same cell, with the host's atoms taken from or given to the perfect crystal.", "known_errors": "In random cases without a gap, a second search, twice as hard and on another potential, changed the easiest direction's value by 0.03 eV on average (2% of the mean value), and by over 0.1 eV in 4 of 32, and the other direction's by 0.02 eV on average (1% of the mean value), and by over 0.1 eV in 3 of 32. In tests, mostly of metals' grain boundaries, a new search in a cell of about twice the area changed the easiest direction's value by 0.15 eV on average (8% of the mean value), and by over 0.1 eV in 7 of 12, and the other direction's by 0.13 eV on average (6% of the mean value), and by over 0.1 eV in 3 of 11. One ordered boundary or interface at 0 K isn't a real one, which is more disordered and has many routes.", "lab_check": "This sort missed its lab check, of activation energies along wires' interfaces. Differences between liners or caps were off by 0.39 eV, or 128% of their measured size. Real liners and caps are often amorphous, and ours are crystals.", "clean_interface": {"method": "r²SCAN", "surface_cells_of_wire_and_partner": [13, 4], "angle_between_their_shortest_lattice_vectors_deg": 13.9, "wire_strain_percent": 0, "partner_principal_strains_percent": [-0.4, -0.4], "wire_thickness_A": 12.7, "partner_thickness_A": 11.1, "wire_atoms_in_a_full_layer": 13, "wire_atoms_added_at_the_interface": 0, "wires_outer_layers": [{"atoms": 13, "spacing_from_the_partners_first_layer_A": 1.86}], "pairs_across_the_interface": {"Ir-O": {"shortest_A": 1.94, "within_2.48_A": {"pairs_per_nm2": 14.4, "mean_A": 2.1}}, "Ir-Si": {"shortest_A": 3.01, "within_3.02_A": {"pairs_per_nm2": 1.2, "mean_A": 3.01}}}, "work_of_parting_one_layer_within_the_wire_J_m2": 5.17, "partner": "Every layer of it has distorted, by 0.25 to 0.74 Å.", "found_by": "learned potentials' searches over translations and the number of the wire's atoms, with the lowest forms relaxed in r²SCAN. The orientation and termination were chosen, and the interface was kept sharp."}, "doubts": ["Some of these results are doubtful; see the notes after them."], "in_the_perfect_crystal": [{"defect": "Li on a site", "searched": {"PET-MAD": {"starts": 5, "forms": 1}, "r²SCAN": {"forms": 1}}, "forms": [{"form": "A", "Li": {"neighbours_A": {"Ir": [2.7, 2.7, 2.7, 2.7, 2.7, 2.7, 2.7, 2.7, 2.7, 2.7, 2.71, 2.71]}, "next_atom_beyond_those_A": 3.82, "Voronoi_volume_A3": 14.0, "from_the_nearest_Ir_site_A": 0.0, "Bader_charge_e": 0.85}, "over_the_lowest_form_eV": {"r²SCAN": 0.0}}], "lowest_form_over_the_lowest_state_of_Li_here_eV": {"r²SCAN": 0.0, "PBEsol": 0.0, "RPBE": 0.0}}, {"defect": "Li in place of Ir, with one Ir vacancy", "searched": {"PET-MAD": {"starts": 20, "forms": 4, "paths": 6}, "r²SCAN": {"forms": 3, "paths": 2}}, "forms": [{"form": "A", "Li": {"neighbours_A": {"Ir": [2.69, 2.69, 2.69, 2.69, 2.71, 2.71, 2.72, 2.72, 2.72, 2.72, 2.72, 2.76]}, "next_atom_beyond_those_A": 3.79, "Voronoi_volume_A3": 14.1, "from_the_nearest_Ir_site_A": 0.04, "Bader_charge_e": 0.85}, "emptiest_Ir_site_before_it_was_emptied": {"neighbours_A": {"Ir": [2.72, 2.72, 2.72, 2.72, 2.72, 2.72, 2.72, 2.72, 2.72, 2.72, 2.72, 2.72]}, "next_atom_beyond_those_A": 3.84, "Voronoi_volume_A3": 14.2}, "nearest_atom_to_that_site_now_A": 2.68, "Li_to_that_A": 5.4, "over_the_lowest_form_eV": {"r²SCAN": 0.0}}, {"form": "B", "Li": {"neighbours_A": {"Ir": [2.69, 2.69, 2.7, 2.7, 2.7, 2.71, 2.71, 2.71, 2.71, 2.71, 2.72, 2.73]}, "next_atom_beyond_those_A": 3.82, "Voronoi_volume_A3": 14.0, "from_the_nearest_Ir_site_A": 0.0, "Bader_charge_e": 0.85}, "emptiest_Ir_site_before_it_was_emptied": {"neighbours_A": {"Ir": [2.72, 2.72, 2.72, 2.72, 2.72, 2.72, 2.72, 2.72, 2.72, 2.72, 2.72, 2.72]}, "next_atom_beyond_those_A": 3.84, "Voronoi_volume_A3": 14.2}, "nearest_atom_to_that_site_now_A": 2.67, "Li_to_that_A": 4.71, "over_the_lowest_form_eV": {"r²SCAN": 0.06}}, {"form": "C", "Li": {"neighbours_A": {"Ir": [2.67, 2.67, 2.67, 2.67, 2.68, 2.68, 2.76, 2.76, 2.76, 2.76, 2.81]}, "next_atom_beyond_those_A": 3.7, "Voronoi_volume_A3": 15.4, "from_the_nearest_Ir_site_A": 0.11, "Bader_charge_e": 0.85}, "emptiest_Ir_site_before_it_was_emptied": {"neighbours_A": {"Ir": [2.72, 2.72, 2.72, 2.72, 2.72, 2.72, 2.72, 2.72, 2.72, 2.72, 2.72, 2.72]}, "next_atom_beyond_those_A": 3.84, "Voronoi_volume_A3": 14.2}, "nearest_atom_to_that_site_now_A": 2.61, "Li_to_that_A": 2.61, "over_the_lowest_form_eV": {"r²SCAN": 0.26}}], "lowest_form_over_the_lowest_state_of_Li_here_eV": {"r²SCAN": 1.66, "PBEsol": 1.91, "RPBE": 1.57}, "main_hops": [{"hop": 1, "between_forms": ["C", "C"], "atoms_that_move_A": [["Li", 2.5]], "Li_at_the_top": {"neighbours_A": {"Ir": [2.42, 2.42, 2.42, 2.42]}, "next_atom_beyond_those_A": 2.97, "Voronoi_volume_A3": 17.4, "Bader_charge_e": 0.85}, "top_over_its_two_ends_eV": {"r²SCAN": [0.52, 0.52]}, "top_over_the_lowest_form_eV": {"r²SCAN": 0.78}}, {"hop": 2, "between_forms": ["C", "C"], "atoms_that_move_A": [["Ir", 2.71]], "Ir_at_the_top": {"neighbours_A": {"Li": [2.36], "Ir": [2.43, 2.5, 2.61, 2.72, 2.72]}, "next_atom_beyond_those_A": 3.2, "Voronoi_volume_A3": 17.6, "Bader_charge_e": -0.04}, "top_over_its_two_ends_eV": {"r²SCAN": [2.22, 2.22]}, "top_over_the_lowest_form_eV": {"r²SCAN": 2.47}}], "lowest_route_in_any_direction": {"hops_in_a_repeat": 4, "repeat_A": 2.72, "highest_hop": 2, "migration_barrier_eV": {"r²SCAN": 2.47, "PBEsol": 2.54, "RPBE": 2.32}}}, {"defect": "Li as an interstitial, or on a site beside an interstitial Ir atom", "not_calculated": "The learned potential put this defect's forms, and any routes that it found, over 1 eV above another's."}], "at_the_interface": [{"defect": "Li on a site", "searched": {"PET-MAD": {"starts": 42, "forms": 25}, "r²SCAN": {"forms": 3}}, "forms": [{"form": "A", "Li": {"height_A": 0.72, "neighbours_A": {"O": [1.9, 1.96, 2.14]}, "next_atom_beyond_those_A": 2.46, "Voronoi_volume_A3": 14.1, "from_the_nearest_Ir_site_A": 1.72, "Bader_charge_e": 0.91}, "host_atoms_well_off_their_sites": 4, "over_the_lowest_form_eV": {"r²SCAN": 0.0}}], "lowest_form_over_the_lowest_state_of_Li_here_eV": {"r²SCAN": 0.0, "PBEsol": 0.0, "RPBE": 0.01}}, {"defect": "Li in place of Ir, with one Ir vacancy", "searched": {"PET-MAD": {"starts": 292, "forms": 254, "paths": 302}, "r²SCAN": {"forms": 41, "paths": 18, "further_tops_looked_at": 26}}, "forms": [{"form": "A", "Li": {"height_A": 0.84, "neighbours_A": {"O": [1.9, 1.92]}, "next_atom_beyond_those_A": 2.36, "Voronoi_volume_A3": 14.2, "from_the_nearest_Ir_site_A": 1.83, "Bader_charge_e": 0.91}, "emptiest_Ir_site_before_it_was_emptied": {"height_A": -0.96, "neighbours_A": {"O": [2.18]}, "next_atom_beyond_those_A": 2.65, "Voronoi_volume_A3": 14.3}, "nearest_atom_to_that_site_now_A": 2.48, "Li_to_that_A": 3.38, "host_atoms_well_off_their_sites": 4, "over_the_lowest_form_eV": {"r²SCAN": 0.0}}, {"form": "B", "Li": {"height_A": 1.32, "neighbours_A": {"O": [1.84, 1.88, 1.98]}, "next_atom_beyond_those_A": 2.48, "Voronoi_volume_A3": 14.1, "from_the_nearest_Ir_site_A": 2.45, "Bader_charge_e": 0.91}, "emptiest_Ir_site_before_it_was_emptied": {"height_A": -0.97, "neighbours_A": {"O": [2.32, 2.9], "Ir": [2.63, 2.65, 2.65, 2.71, 2.71, 2.72, 2.72, 2.73, 2.8]}, "next_atom_beyond_those_A": 3.37, "Voronoi_volume_A3": 14.7}, "nearest_atom_to_that_site_now_A": 2.52, "Li_to_that_A": 3.57, "over_the_lowest_form_eV": {"r²SCAN": 0.06}}, {"form": "C", "Li": {"height_A": -0.06, "neighbours_A": {"O": [1.8, 1.84]}, "next_atom_beyond_those_A": 2.76, "Voronoi_volume_A3": 15.3, "from_the_nearest_Ir_site_A": 0.62, "Bader_charge_e": 0.89}, "emptiest_Ir_site_before_it_was_emptied": {"height_A": -1.0, "neighbours_A": {"O": [2.06]}, "next_atom_beyond_those_A": 2.62, "Voronoi_volume_A3": 13.9}, "nearest_atom_to_that_site_now_A": 1.98, "Li_to_that_A": 2.92, "over_the_lowest_form_eV": {"r²SCAN": 1.09}}, {"form": "D", "Li": {"height_A": 1.16, "neighbours_A": {"O": [1.78, 2.03, 2.12, 2.18]}, "next_atom_beyond_those_A": 2.6, "Voronoi_volume_A3": 12.1, "from_the_nearest_Ir_site_A": 2.19, "Bader_charge_e": 0.89}, "emptiest_Ir_site_before_it_was_emptied": {"height_A": -0.99, "neighbours_A": {"Ir": [2.62, 2.64, 2.66, 2.68, 2.69, 2.7, 2.71, 2.75, 2.78]}, "next_atom_beyond_those_A": 3.07, "Voronoi_volume_A3": 16.3}, "nearest_atom_to_that_site_now_A": 1.92, "Li_to_that_A": 4.5, "host_atoms_well_off_their_sites": 1, "over_the_lowest_form_eV": {"r²SCAN": 1.83}}, {"form": "E", "Li": {"height_A": 0.98, "neighbours_A": {"O": [1.88, 1.93]}, "next_atom_beyond_those_A": 2.33, "Voronoi_volume_A3": 14.4, "from_the_nearest_Ir_site_A": 1.83, "Bader_charge_e": 0.9}, "emptiest_Ir_site_before_it_was_emptied": {"height_A": -0.67, "neighbours_A": {"O": [2.12, 2.17]}, "next_atom_beyond_those_A": 2.66, "Voronoi_volume_A3": 13.6}, "nearest_atom_to_that_site_now_A": 1.83, "Li_to_that_A": 1.83, "host_atoms_well_off_their_sites": 3, "over_the_lowest_form_eV": {"r²SCAN": 2.29}}], "main_hops": [{"hop": 1, "between_forms": ["one that isn't listed", "one that isn't listed"], "atoms_that_move_A": [["Ir", 2.81]], "Ir_at_the_top": {"height_A": -0.93, "neighbours_A": {"O": [2.05, 2.14]}, "next_atom_beyond_those_A": 2.46, "Voronoi_volume_A3": 16.2, "Bader_charge_e": 0.53}, "top_over_the_lowest_form_eV": {"r²SCAN": 2.33}}, {"hop": 2, "between_forms": ["E", "C"], "atoms_that_move_A": [["Li", 1.32], ["Ir", 1.29], ["Ir", 0.81]], "Li_at_the_top": {"height_A": 0.93, "neighbours_A": {"O": [1.85, 1.93]}, "next_atom_beyond_those_A": 2.39, "Voronoi_volume_A3": 14.5, "Bader_charge_e": 0.9}, "top_over_its_two_ends_eV": {"r²SCAN": [0.04, 1.24]}, "top_over_the_lowest_form_eV": {"r²SCAN": 2.34}}, {"hop": 3, "between_forms": ["D", "E"], "atoms_that_move_A": [["Ir", 1.48], ["O", 1.16]], "Ir_at_the_top": {"height_A": -0.86, "neighbours_A": {"O": [2.11], "Ir": [2.46, 2.54, 2.55]}, "next_atom_beyond_those_A": 2.9, "Voronoi_volume_A3": 17.5, "Bader_charge_e": 0.34}, "top_over_its_two_ends_eV": {"r²SCAN": [0.58, 0.12]}, "top_over_the_lowest_form_eV": {"r²SCAN": 2.41}}], "lowest_route_along_[-101]": {"hops_in_a_repeat": 28, "repeat_A": {"[-101]": 6.8, "[1-21]": 7.06}, "highest_hop": 3, "migration_barrier_eV": {"r²SCAN": 2.41, "PBEsol": 2.6, "RPBE": 2.63}}, "lowest_route_along_[1-21]": {"hops_in_a_repeat": 28, "repeat_A": {"[-101]": 6.8, "[1-21]": 7.06}, "highest_hop": 3, "migration_barrier_eV": {"r²SCAN": 2.41, "PBEsol": 2.6, "RPBE": 2.63}}}, {"defect": "Li as an interstitial, or on a site beside an interstitial Ir atom", "searched": {"PET-MAD": {"starts": 306, "forms": 106, "paths": 213}, "r²SCAN": {"forms": 11, "paths": 6, "further_tops_looked_at": 11}}, "forms": [{"form": "A", "Li": {"height_A": 1.34, "neighbours_A": {"O": [1.77, 1.84, 1.93]}, "next_atom_beyond_those_A": 2.44, "Voronoi_volume_A3": 11.5, "from_the_nearest_Ir_site_A": 2.74, "Bader_charge_e": 0.89}, "host_atoms_well_off_their_sites": 1, "over_the_lowest_form_eV": {"r²SCAN": 0.0}}, {"form": "B", "Li": {"height_A": 1.38, "neighbours_A": {"O": [1.77, 1.89, 1.99]}, "next_atom_beyond_those_A": 2.33, "Voronoi_volume_A3": 11.7, "from_the_nearest_Ir_site_A": 2.75, "Bader_charge_e": 0.89}, "over_the_lowest_form_eV": {"r²SCAN": 0.03}}, {"form": "C", "Li": {"height_A": 1.24, "neighbours_A": {"O": [1.77, 1.93, 1.95]}, "next_atom_beyond_those_A": 2.49, "Voronoi_volume_A3": 11.7, "from_the_nearest_Ir_site_A": 2.58, "Bader_charge_e": 0.88}, "over_the_lowest_form_eV": {"r²SCAN": 0.28}}, {"form": "D", "Li": {"height_A": 1.2, "neighbours_A": {"O": [1.79, 1.88, 1.94]}, "next_atom_beyond_those_A": 2.44, "Voronoi_volume_A3": 11.6, "from_the_nearest_Ir_site_A": 2.44, "Bader_charge_e": 0.88}, "over_the_lowest_form_eV": {"r²SCAN": 0.57}}], "lowest_form_over_the_lowest_state_of_Li_here_eV": {"r²SCAN": 0.18, "PBEsol": 0.19, "RPBE": 0.33}, "main_hops": [{"hop": 1, "between_forms": ["C", "D"], "atoms_that_move_A": [["Li", 1.61]], "Li_at_the_top": {"height_A": 1.13, "neighbours_A": {"O": [1.85, 1.87]}, "next_atom_beyond_those_A": 2.41, "Voronoi_volume_A3": 11.7, "Bader_charge_e": 0.88}, "top_over_its_two_ends_eV": {"r²SCAN": [0.5, 0.21]}, "top_over_the_lowest_form_eV": {"r²SCAN": 0.78}}], "lowest_route_along_[-101]": {"hops_in_a_repeat": 5, "repeat_A": {"[-101]": 2.72, "[1-21]": 9.42}, "highest_hop": 1, "migration_barrier_eV": {"r²SCAN": 0.78, "PBEsol": 0.7, "RPBE": 0.67}}, "lowest_route_along_[1-21]": {"hops_in_a_repeat": 5, "repeat_A": {"[-101]": 2.72, "[1-21]": 9.42}, "highest_hop": 1, "migration_barrier_eV": {"r²SCAN": 0.78, "PBEsol": 0.7, "RPBE": 0.67}}}], "result": {"in the perfect crystal": {"carried_in_r²SCAN_by": "Li in place of Ir, with one Ir vacancy", "activation_energy_eV": {"r²SCAN": 4.13, "PBEsol": 4.45, "RPBE": 3.89}}, "along [-101]": {"carried_in_r²SCAN_by": "Li as an interstitial, or on a site beside an interstitial Ir atom", "activation_energy_eV": {"r²SCAN": 0.96, "PBEsol": 0.89, "RPBE": 1.0}}, "along [1-21]": {"carried_in_r²SCAN_by": "Li as an interstitial, or on a site beside an interstitial Ir atom", "activation_energy_eV": {"r²SCAN": 0.96, "PBEsol": 0.89, "RPBE": 1.0}}, "segregation_energy_eV_negative_if_bound": {"r²SCAN": -2.6, "PBEsol": -2.58, "RPBE": -2.48}, "easiest_top_over_the_lowest_state_in_the_perfect_crystal_eV": {"r²SCAN": -1.64, "PBEsol": -1.68, "RPBE": -1.48}, "easiest_direction_less_the_perfect_crystal_eV": {"r²SCAN": -3.18, "PBEsol": -3.55, "RPBE": -2.89}, "agreement": "The methods agree on the sign. In r²SCAN, PBEsol and RPBE the activation energy is lower along the interface. They span 0.66 eV, or 19% of the largest.", "with_the_segregation_energy_counted": {"about": "That difference plus the segregation energy is the change in the activation energy of the flux of Li, while it's dilute and in equilibrium with the perfect crystal. A strongly bound one soon fills its sites, and then gains less.", "easiest_direction_less_the_perfect_crystal_eV": {"r²SCAN": -5.78, "PBEsol": -6.13, "RPBE": -5.37}, "agreement": "The methods agree on the sign. In r²SCAN, PBEsol and RPBE that flux has a lower activation energy along the interface. They span 0.76 eV, or 12% of the largest."}, "log10_rates": {"about": "The common logarithm of (kT/h) exp(−E/kT), per second, with that activation energy as E. The prefactor is assumed, and entropies and correlation are left out, so it may be off by a few powers of ten.", "at_100_C": {"easiest direction": {"r²SCAN": -0.1, "PBEsol": 0.9, "RPBE": -0.6, "spread": 1.5}, "perfect crystal": {"r²SCAN": -42.9, "PBEsol": -47.2, "RPBE": -39.6, "spread": 7.6}}, "at_400_C": {"easiest direction": {"r²SCAN": 6.0, "PBEsol": 6.5, "RPBE": 5.7, "spread": 0.8}, "perfect crystal": {"r²SCAN": -17.8, "PBEsol": -20.2, "RPBE": -16.0, "spread": 4.2}}}}, "structures": {"of": "Li as an interstitial, or on a site beside an interstitial Ir atom, at the interface, relaxed in r²SCAN", "cell_A": [[9.5154, 2.3545, 0.0], [-6.7967, 7.0634, 0.0], [0.8996, 0.0481, 23.8872]], "interface_at_z_A": 11.94, "symbols": "Si Si Si Si O O O O O O O O Ir Ir Ir Ir Ir Ir Ir Ir Ir Ir Ir Ir Ir O O O O O O O O Si Si Si Si O O O O O O O O Si Si Si Si O O O O O O O O Si Si Si Si O O O O O O O O Si Si Si Si O O O O O O O O Ir Ir Ir Ir Ir Ir Ir Ir Ir Ir Ir Ir Ir Ir Ir Ir Ir Ir Ir Ir Ir Ir Ir Ir Ir Ir Ir Ir Ir Ir Ir Ir Ir Ir Ir Ir Ir Ir Ir Ir Ir Ir Ir Ir Ir Ir Ir Ir Ir Ir Ir Ir Ir Ir Ir Ir Ir Ir Ir Ir Ir Ir Ir Ir Ir Li", "lowest_form_A": [[6.92, 3.02, 21.11], [3.66, 5.94, 20.97], [1.98, 1.24, 21.06], [-1.11, 5.53, 21.12], [6.95, 1.86, 22.28], [3.87, 4.54, 21.79], [-5.1, 6.9, 21.82], [-1.07, 4.18, 21.99], [-1.36, 6.79, 22.16], [1.69, 2.42, 22.22], [2.85, 6.95, 21.95], [6.92, 4.42, 21.89], [-5.23, 6.78, 23.82], [-0.68, 2.0, 0.01], [-2.09, 4.31, 0.05], [-2.53, 6.75, 23.87], [1.99, 2.03, 0.01], [0.62, 4.4, 0.06], [-0.79, 6.67, 0.04], [4.71, 2.02, 0.02], [4.2, 4.46, 23.78], [2.86, 6.81, 23.87], [7.37, 2.01, 0.01], [6.94, 4.45, 23.86], [4.71, 6.74, 0.04], [-2.04, 7.65, 13.05], [2.06, 5.13, 12.96], [-0.43, 0.17, 12.88], [6.04, 5.31, 12.79], [0.66, 7.35, 13.01], [3.54, 2.92, 13.0], [4.87, 7.68, 12.71], [-0.05, 2.78, 13.02], [1.1, 6.05, 13.86], [4.46, 1.95, 13.88], [5.57, 6.59, 13.74], [-0.1, 1.41, 13.86], [5.88, 2.72, 14.32], [1.92, 6.56, 15.16], [1.33, 1.19, 14.53], [-2.77, 5.0, 14.53], [-0.19, 5.22, 14.37], [3.79, 1.6, 15.31], [4.5, 6.03, 14.79], [8.24, 3.53, 14.99], [6.82, 3.07, 15.63], [3.29, 6.05, 15.85], [2.3, 1.22, 15.8], [-1.42, 5.18, 15.41], [6.86, 1.72, 16.5], [3.1, 4.56, 16.43], [-4.53, 6.82, 16.46], [-1.32, 3.89, 16.38], [-1.32, 6.5, 16.34], [1.81, 2.31, 16.88], [3.59, 7.06, 17.06], [6.38, 4.3, 16.57], [-0.59, 7.55, 17.34], [2.45, 3.62, 17.57], [4.05, 8.5, 17.59], [7.32, 5.35, 17.39], [-1.72, 8.08, 18.37], [1.24, 4.37, 18.32], [2.76, 9.41, 17.95], [6.28, 6.24, 18.23], [0.66, 6.9, 18.14], [3.61, 3.2, 18.59], [-4.58, 6.02, 18.92], [-1.17, 2.26, 18.39], [1.24, 5.77, 19.13], [4.44, 2.09, 19.41], [-3.6, 4.86, 19.46], [9.16, 3.42, 19.09], [5.63, 2.84, 20.18], [2.78, 5.96, 19.6], [0.97, 1.59, 19.84], [-2.24, 5.53, 19.99], [0.32, 5.73, 20.44], [3.48, 1.36, 20.49], [5.16, 6.44, 20.63], [8.22, 2.73, 20.2], [-4.81, 5.97, 2.14], [0.63, 1.23, 2.19], [-0.73, 3.59, 2.2], [-2.1, 5.93, 2.21], [3.34, 1.25, 2.14], [2.01, 3.61, 2.18], [0.63, 5.97, 2.12], [-0.74, 8.3, 2.23], [4.69, 3.61, 2.12], [3.33, 5.96, 2.16], [1.99, 8.32, 2.12], [7.43, 3.61, 2.12], [6.04, 5.94, 2.17], [-3.46, 5.17, 4.39], [-4.82, 7.51, 4.37], [0.63, 2.8, 4.4], [-0.73, 5.15, 4.38], [-2.09, 7.52, 4.4], [3.34, 2.8, 4.37], [1.99, 5.16, 4.38], [0.63, 7.51, 4.38], [6.06, 2.8, 4.38], [4.69, 5.15, 4.39], [3.34, 7.51, 4.4], [8.78, 2.81, 4.37], [-2.1, 2.8, 4.36], [-2.09, 4.37, 6.61], [-3.44, 6.73, 6.61], [1.99, 2.03, 6.61], [0.63, 4.38, 6.6], [-0.72, 6.74, 6.6], [4.7, 2.02, 6.61], [3.34, 4.38, 6.62], [1.98, 6.73, 6.61], [7.42, 2.03, 6.61], [6.06, 4.38, 6.58], [4.71, 6.73, 6.61], [-6.17, 6.73, 6.6], [-0.73, 2.02, 6.62], [-0.74, 3.58, 8.85], [-2.09, 5.96, 8.83], [3.36, 1.26, 8.83], [1.97, 3.58, 8.89], [0.64, 5.93, 8.82], [-0.72, 8.28, 8.84], [4.68, 3.59, 8.8], [3.34, 5.91, 8.87], [1.99, 8.27, 8.85], [7.44, 3.6, 8.8], [6.07, 5.96, 8.78], [-4.82, 5.96, 8.76], [0.63, 1.25, 8.82], [0.55, 2.8, 11.07], [-0.77, 5.16, 10.95], [-2.07, 7.54, 11.06], [3.38, 2.82, 11.03], [2.0, 5.14, 11.02], [0.63, 7.48, 11.0], [4.77, 5.16, 10.98], [3.41, 7.53, 10.97], [8.79, 2.79, 10.94], [-2.14, 2.87, 11.02], [-3.47, 5.25, 10.94], [1.99, 0.49, 10.92], [6.08, 2.81, 10.91], [7.35, 2.03, 13.28]], "top_of_the_easiest_route_A": [[6.92, 3.02, 21.11], [3.66, 5.94, 20.97], [1.98, 1.24, 21.06], [-1.11, 5.53, 21.12], [6.95, 1.86, 22.28], [3.87, 4.54, 21.79], [-5.1, 6.9, 21.82], [-1.07, 4.18, 21.99], [-1.36, 6.79, 22.16], [1.69, 2.42, 22.22], [2.85, 6.95, 21.95], [6.92, 4.42, 21.89], [-5.23, 6.78, 23.82], [-0.68, 2.0, 0.01], [-2.09, 4.31, 0.05], [-2.53, 6.75, 23.87], [1.99, 2.03, 0.01], [0.62, 4.4, 0.06], [-0.79, 6.67, 0.04], [4.71, 2.02, 0.02], [4.2, 4.46, 23.78], [2.86, 6.81, 23.87], [7.37, 2.01, 0.01], [6.94, 4.45, 23.86], [4.71, 6.74, 0.04], [-2.08, 7.52, 13.04], [1.96, 5.12, 13.02], [-0.2, 0.17, 12.82], [5.46, 5.22, 12.96], [0.66, 7.42, 13.02], [3.4, 2.76, 12.95], [4.86, 7.75, 12.72], [-0.79, 2.76, 12.86], [1.01, 6.1, 13.88], [4.34, 1.82, 13.86], [5.32, 6.59, 13.81], [-0.39, 1.45, 13.79], [5.61, 2.69, 14.38], [1.73, 6.51, 15.26], [1.01, 1.75, 14.53], [-2.81, 4.84, 14.5], [-0.34, 5.28, 14.37], [3.54, 1.38, 15.19], [4.33, 6.29, 15.0], [8.07, 3.37, 14.92], [6.67, 2.91, 15.58], [3.1, 6.06, 15.99], [2.01, 1.27, 15.69], [-1.51, 5.07, 15.5], [6.73, 1.54, 16.41], [3.0, 4.53, 16.46], [-5.04, 6.8, 16.15], [-1.36, 3.71, 16.33], [-1.49, 6.34, 16.49], [1.8, 2.22, 16.97], [3.37, 7.02, 17.24], [6.35, 4.12, 16.63], [-0.67, 7.45, 17.37], [2.41, 3.56, 17.61], [3.91, 8.5, 17.52], [7.26, 5.22, 17.4], [-1.74, 8.04, 18.42], [1.2, 4.29, 18.38], [2.68, 9.4, 18.02], [6.25, 6.21, 18.15], [0.6, 6.81, 18.14], [3.62, 3.18, 18.6], [-4.47, 6.09, 18.68], [-1.23, 2.26, 18.48], [1.22, 5.72, 19.15], [4.44, 2.08, 19.42], [-3.6, 4.89, 19.35], [9.14, 3.43, 19.14], [5.66, 2.83, 20.15], [2.76, 5.9, 19.62], [0.98, 1.6, 19.84], [-2.23, 5.5, 19.96], [0.33, 5.74, 20.48], [3.49, 1.36, 20.52], [5.11, 6.52, 20.53], [8.26, 2.72, 20.28], [-4.8, 5.97, 2.13], [0.64, 1.23, 2.19], [-0.72, 3.58, 2.2], [-2.09, 5.93, 2.21], [3.35, 1.25, 2.14], [2.02, 3.6, 2.18], [0.64, 5.96, 2.13], [-0.72, 8.3, 2.23], [4.7, 3.6, 2.12], [3.35, 5.96, 2.15], [2.0, 8.32, 2.11], [7.44, 3.6, 2.11], [6.06, 5.94, 2.17], [-3.43, 5.16, 4.39], [-4.79, 7.5, 4.37], [0.66, 2.8, 4.39], [-0.71, 5.15, 4.38], [-2.06, 7.51, 4.41], [3.37, 2.8, 4.37], [2.02, 5.15, 4.38], [0.66, 7.5, 4.37], [6.09, 2.8, 4.39], [4.72, 5.14, 4.39], [3.37, 7.5, 4.39], [8.81, 2.8, 4.36], [-2.07, 2.79, 4.36], [-2.06, 4.35, 6.61], [-3.41, 6.72, 6.61], [2.03, 2.01, 6.6], [0.67, 4.37, 6.6], [-0.68, 6.73, 6.6], [4.74, 2.01, 6.62], [3.39, 4.36, 6.62], [2.03, 6.72, 6.6], [7.46, 2.01, 6.6], [6.1, 4.37, 6.59], [4.74, 6.71, 6.6], [-6.13, 6.72, 6.59], [-0.69, 2.0, 6.6], [-0.67, 3.57, 8.75], [-2.05, 5.94, 8.82], [3.41, 1.24, 8.83], [2.04, 3.57, 8.88], [0.72, 5.94, 8.79], [-0.67, 8.26, 8.85], [4.76, 3.57, 8.84], [3.41, 5.9, 8.89], [2.05, 8.25, 8.84], [7.49, 3.56, 8.8], [6.14, 5.92, 8.84], [-4.76, 5.93, 8.75], [0.68, 1.22, 8.8], [0.66, 2.82, 10.99], [-0.65, 5.15, 10.86], [-2.01, 7.5, 11.04], [3.43, 2.8, 11.01], [2.04, 5.13, 11.05], [0.69, 7.48, 11.04], [6.16, 2.79, 10.94], [4.87, 5.13, 11.03], [3.48, 7.5, 10.98], [8.87, 2.75, 10.93], [-1.96, 2.79, 11.0], [-3.4, 5.19, 10.97], [2.05, 0.46, 10.91], [-1.63, 5.0, 13.07]]}, "notes_on_the_results": {"doubts": ["For Li in place of Ir, with one Ir vacancy, at the interface: in its lowest form the two sides have sheared by 0.4 Å, which one defect couldn't do to a wide interface, so its energy depends on the cell's coverage.", "For Li in place of Ir, with one Ir vacancy, at the interface: the host can rebuild around it into a structure that is 0.17 eV lower in r²SCAN, at the relaxations' settings. That was set aside, so its forms here are only metastable, and a route through rebuilt ones might have a lower top.", "For Li as an interstitial, or on a site beside an interstitial Ir atom, at the interface: the host can rebuild around it into a structure that is 0.79 eV lower in r²SCAN, at the relaxations' settings. That was set aside, so its forms here are only metastable, and a route through rebuilt ones might have a lower top.", "For Li as an interstitial, or on a site beside an interstitial Ir atom, at the interface: it probably lies lower just beyond the searched zone, so it may not stay at the interface."]}, "run_times": ["search for forms and paths on the learned potential PET-MAD, 39 runs (107 to 147 atoms): 2 to 3,742 s each on 8 vCPUs (AMD EPYC, AMD EPYC 9755, Intel Xeon).", "search for forms and paths on the learned potential PET-MAD, 9 runs (145 to 147 atoms): 39 to 11,890 s each on 16 vCPUs (AMD EPYC, AMD EPYC 9755, Intel Xeon 6975P-C).", "force constants on the learned potential PET-MAD, from which DFT's optimiser starts, 35 runs (145 to 147 atoms): 45 to 287 s each on 8 vCPUs (AMD EPYC, AMD EPYC 9755, Intel Xeon).", "r²SCAN relaxations of forms, paths and saddles in the DFT code, 46 runs (145 to 147 atoms): 13 to 385 s each on one H100.", "r²SCAN single point, with a search for lower electronic states, in the DFT code, 20 runs (107 to 147 atoms): 41 to 71 s each on one H100.", "PBEsol stresses of the perfect crystal, for its lattice, in the DFT code (1 atoms): 5 s on 16 vCPUs (AMD EPYC).", "PBEsol single point, with a search for lower electronic states, in the DFT code, 9 runs (107 to 147 atoms): 23 to 29 s each on one H100.", "RPBE stresses of the perfect crystal, for its lattice, in the DFT code (1 atoms): 5 s on 16 vCPUs (AMD EPYC).", "RPBE single point, with a search for lower electronic states, in the DFT code, 9 runs (107 to 147 atoms): 24 to 33 s each on one H100.", "r²SCAN relaxations of forms, paths and saddles in the DFT code, 2 runs (145 atoms): 760 to 5,803 s each on 16 vCPUs (Intel Xeon 6975P-C, Intel Xeon Platinum 8488C).", "r²SCAN single point, with a search for lower electronic states, in the DFT code, 2 runs (108 to 146 atoms): 48 to 49 s each on one H200.", "PBEsol single point, with a search for lower electronic states, in the DFT code, 2 runs (108 to 146 atoms): 22 s each on one H200.", "RPBE single point, with a search for lower electronic states, in the DFT code, 2 runs (108 to 146 atoms): 22 to 29 s each on one H200.", "r²SCAN relaxations of forms, paths and saddles in the DFT code, 6 runs (107 to 108 atoms): 357 to 834 s each on 8 vCPUs (AMD EPYC 9755)."]}